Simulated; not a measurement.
{"formula": "KMoCl6", "space_group": "C2/c", "property": "altermagnetism and spin splitting", "method": {"name": "r²SCAN+U+rVV10 (U = 2.7 eV on Mo)", "program": "dft", "known_error": "Its classing of a given order agreed with a second analysis for all 137 antiferromagnets in our tests, and r²SCAN overstated the largest splitting by 40% in the one metal that we set against photoemission (Yang et al., arXiv:2405.12575)."}, "notes": ["These values belong to the calculated collinear order, which may well not be the real one, and another order would have others.", "The remaining notes are on the crystal's structure and ground state.", "r²SCAN+U+rVV10 can choose the wrong magnetic order, or give one to a crystal that really has none."], "caution": "Some of these results are doubtful; see the notes after them.", "values": {"is_altermagnet": true, "largest_spin_moment_within_a_sphere_μB": 0.77, "wave_type": "d", "mean_splitting_in_the_top_1_eV_of_filled_states_eV": 0.017, "mean_splitting_in_the_bottom_1_eV_of_empty_states_eV": 0.047, "largest_splitting_in_those_filled_states_eV": 0.161, "is_clearly_below_other_sorts_of_order": false, "best_other_order_less_best_altermagnet_meV_per_magnetic_atom": 0.2}, "structure": {"cell": {"a": 9.585, "b": 8.276, "c": 10.936, "beta": 96.09}, "sites": [["K", "4e", 0, 0.5023, 0.25], ["Mo", "4c", 0.25, 0.25, 0], ["Cl", "8f", 0.028, 0.1736, 0.9182], ["Cl", "8f", 0.1793, 0.478, 0.5109], ["Cl", "8f", 0.1894, 0.1992, 0.2008]], "relaxed_in": "r²SCAN+U+rVV10 (U = 2.7 eV on Mo)", "starting_structure": "a guess, made by putting other elements into another crystal's structure, and relaxing or resizing it with learned potentials"}, "ground_state": {"method": "r²SCAN+U+rVV10", "program": "dft", "energy_above_hull_meV_per_atom": 14, "magnetic_order": "antiferromagnetic", "kind_of_order_is_decided_in_this_method": false}, "notes_on_the_results": {"notes": ["In the calculated order, spins are parallel out to 6.33 Å, and opposed in all of the Mo–Mo pairs at 6.86 Å and in all at 6.88 Å. The real crystal's pattern can be another.", "It is an altermagnet, of d-wave type. No translation or inversion takes one spin's atoms to the other's, but a twofold rotation does. So the two spins' bands are split, with a sign that changes across two surfaces through Γ. Of the orders that were searched, the best that isn't an altermagnet lies within 0.5 meV per Mo of it, which is too close to rank. That compares the best order of each sort on the structure and k-points of the search's rougher runs, and so leaves out what each gains by relaxing. An order that alternates from cell to cell is no altermagnet. For each of the 5 distinct ways to double the cell, the one that is most like this order was also run, with no atom moved from this order's own relaxed structure. The lowest of those, which alternates across the (001) planes, lies within 0.5 meV per Mo of it, which is too close to rank. The energy that is given for the best other order counts the lowest of the doubled cells too.", "The splittings leave out spin–orbit coupling, and are between each band and the same band of the other spin at its k-point. A mean splitting is over a mesh of 251 k-points that is skewed to keep off the planes where symmetry allows no splitting. The largest splitting found in the top 1 eV of the filled states is 0.16 eV, between −0.18 and −0.02 eV from the valence top, at the zone-boundary point k = (0.5, 0.5, −0.5). Bands are paired in order of energy, which understates a splitting where they cross. Here k is in the reciprocal axes of the conventional cell.", "The remaining notes are on the crystal's structure and ground state.", "The magnetic order is undecided, since the lowest states are too close to rank with confidence.", "The gap depends on the order: in r²SCAN+U+rVV10 and on the same k-points, another state, with a net moment of 1.0 μB per formula unit, has a gap that is 0.18 eV narrower.", "The gap in r²SCAN+U+rVV10 may be too narrow, but a U on Mo or W can also open a gap in a crystal that is really a metal."]}, "run_times": {"this_property": ["r²SCAN+U+rVV10 single point with band energies (16 atoms, 96 k-points, bands at 125 k-points, spin-polarised): 57 s on 16 vCPUs (Intel Xeon).", "r²SCAN+U+rVV10 single point, 6 runs (spin-polarised): from 32 s (16 atoms, 64 k-points) to 87 s (32 atoms, 32 k-points) on 16 vCPUs (Intel Xeon), summing to 5.8 min.", "Together these used 1.8 vCPU-hours."]}}